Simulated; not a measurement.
{"formula": "GaSb", "space_group": "P6_3mc", "property": "point defect", "of": {"defect": "Mg on Ga's site"}, "method": {"name": "DD-RSH-CAM supercell at one k-point, with the atoms held where r²SCAN+rVV10 left them after a search in PBEsol, and corrected for its size", "program": "VASP 6.6.1, with our DFT code for the band gap and the permittivities, and pydefect 0.10.1 for the correction", "known_error": "Four deep acceptors' levels were 0.4 to 1.2 eV deeper than measured."}, "notes": ["Only the nearest neighbours are listed, so longer bonds may be left out.", "A shallow level's depth isn't the hybrid's own, since the model takes its mass and permittivity from the study in r²SCAN.", "The remaining notes are on the crystal's structure and ground state.", "The ground state's two gaps alone don't show whether spin–orbit coupling has inverted the bands.", "With spin–orbit coupling a gap in r²SCAN+rVV10 is usually too narrow, unless the bands are inverted, so it needn't be nearer the real one than the gap without."], "caution": "Some of these results are doubtful; see the notes after them.", "structure": {"cell": {"a": 4.301, "c": 7.094}, "sites": [["Ga", "2b", "1/3", "2/3", 0], ["Sb", "2b", "1/3", "2/3", 0.3737]], "relaxed_in": "r²SCAN+rVV10", "starting_structure": "a calculated one from the Materials Project"}, "values": {"host_band_gap_eV": 0.76, "stable_charges": [0, -1], "transition_levels": [{"charges": "0/-1", "above_valence_band_eV": 0.02, "below_conduction_band_eV": 0.74, "kind": "shallow acceptor"}]}, "ground_state": {"method": "r²SCAN+rVV10", "program": "our DFT code", "energy_above_hull_meV_per_atom": 12, "magnetic_order": "none"}, "notes_on_the_results": {"notes": ["Charges from +1 to −1 were calculated, in a supercell of 48 atoms whose images lie 11.2 Å apart. There, at one mean-value k-point, away from Γ, VASP relaxed eight defect structures with PBEsol, and then, with r²SCAN+rVV10, the best at each charge that the defect held. A relaxation stops, often at its first step in the second functional, once it is predicted to gain under 4 meV more in the first or 8 meV in the second, and that gain is counted. One that runs out of steps may have up to 50 meV left. The size correction (after Kumagai and Oba) uses a static permittivity of 14.8 to 15.3 by axis. Across a direct gap of only 0.45 eV that permittivity may be too large, and so the correction too small.", "VASP then ran DD-RSH-CAM on two of the defect's structures and on the perfect cell, with the atoms held. Those are the states that were stable in r²SCAN or might become so, and the hybrid hasn't tested any other charge. The valence-band top is the perfect cell's highest level, moved by r²SCAN's step from its k-point to the true top, and the gap of 0.8 eV is DD-RSH-CAM's by our DFT code. These values leave out spin–orbit coupling, which narrows the ground state's gap by 0.23 eV. DD-RSH-CAM's share of exact exchange falls from 100% at short range to 7% at long range, which is the inverse of the crystal's electronic permittivity, and is half way between at 0.4 Å.", "As the Fermi level rises through the gap, the defect's charge goes from 0 to −1. (0/−1) is shallow: no deeper state of its hole was found, and a hydrogen-like model with a calculated band mass of 0.36 free-electron masses binds it by roughly 0.022 eV. No positive state was found to be stable in the gap.", "Counting from the valence-band top, the study from r²SCAN+rVV10's energies, in HSE06's gap of 0.7 eV, has (0/−1) shallow, about 0.022 eV from the valence-band top by a hydrogen-like model.", "At a charge of −1, it has 4 Sb at 2.73 Å, where Ga had 4 Sb at 2.64 Å.", "In DD-RSH-CAM some of the charge is in a band at a charge of 0, so that state is left out.", "These further numbers aren't settled. A state at a charge of 0 isn't counted, since some of the charge is in a band. If it is counted, then by DD-RSH-CAM's own states, at 0 and −1, (0/−1) lies 0.09 eV inside the valence band. The energy of so spread a hole depends on the cell. At its one k-point, the perfect crystal's highest filled level lies 0.42 eV below the valence-band top, and the hole gains up to 0.12 eV by exchange with itself.", "The remaining notes are on the crystal's structure and ground state.", "The crystal lies 12 meV per atom above another structure of this formula, one from the Materials Project in space group F-43m.", "In r²SCAN+rVV10, a gap as narrow as this crystal's is often half the real one, or less."]}, "run_times": {"this_property": ["Our DFT code, r²SCAN DFPT permittivity and Born charges with their ground state (4 atoms, 486 k-points, 1,568-point k-mesh for the density and further k-points of its own for the field's response): 4.0 min on 4 vCPUs (AMD EPYC).", "Our DFT code, RPA@r²SCAN dielectric matrix at one q-point with its ground state (4 atoms, 2×2×2 k-mesh, 1,020 empty bands, 150 eV screening cutoff): 13 s on 16 vCPUs (AMD EPYC).", "Our DFT code, DD-RSH-CAM single point (4 atoms, 196 k-points): 30 s on 16 vCPUs (AMD EPYC).", "Our DFT code, DD-RSH-CAM's screened stand-in single point with band energies (4 atoms, 196 k-points, bands at 3 k-points): 44 s on 16 vCPUs (AMD EPYC).", "Our DFT code, r²SCAN single point, 2 runs (4 atoms): 6 s (108 k-points) and 9 s (486 k-points) on 4 vCPUs.", "Our DFT code, r²SCAN single point with band energies, 2 runs (4 atoms, 245 k-points): 7 s (bands at 15 k-points) and 12 s (bands at 112 k-points) on 4 vCPUs (Intel Xeon).", "Our DFT code, HSE06 single point with band energies (4 atoms, 196 k-points, bands at 2 k-points): 27 s on 16 vCPUs (AMD EPYC).", "Our DFT code, r²SCAN single point with band energies (4 atoms, 196 k-points, bands at 4 k-points): 6 s on 4 vCPUs (AMD EPYC).", "Our DFT code, r²SCAN DFPT Γ-point phonons, permittivity and Born charges with their ground state (4 atoms, 486 k-points, 1,568-point k-mesh for the density and further k-points of its own for the field's response): 68 s on 16 vCPUs (AMD EPYC).", "pydefect, finite-size charge corrections, 8 runs: 2 to 3 s each on 4 vCPUs, summing to 17 s.", "Its runs, timed or not, include those on the perfect crystal, and the semilocal search for the defect's structures."]}}